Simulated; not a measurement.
{"formula": "AsS2", "space_group": "C2/m", "property": "large polarons", "method": {"name": "r²SCAN+rVV10, by Fröhlich's model and Feynman's solution of it, from the band masses, the Born charges and the vibrations at Γ, with the response to a field in r²SCAN", "program": "dft", "known_error": "In our tests on six simple semiconductors and halides, the electrons' coupling lay within 20% of the value that follows from measurements in five (listed by Devreese, arXiv:cond-mat/0004497) and was half of it in CuCl (whose measured phonon we took from memory), and holes, edges of d or f bands and compounds of Pb, Bi or Po weren't tested."}, "notes": ["The remaining notes are on the crystal's structure and ground state.", "The gap in r²SCAN+rVV10 is typically 20 to 30% too narrow, by our tests."], "caution": "Some of these results are doubtful; see the notes after them.", "values": {"electron_frohlich_coupling": null, "electron_polaron_binding_meV": null, "electron_polaron_mass_m_e": null, "hole_frohlich_coupling": null, "hole_polaron_binding_meV": null, "hole_polaron_mass_m_e": null, "mean_longitudinal_polar_phonon_meV": null}, "structure": {"cell": {"a": 14.67, "b": 3.686, "c": 11.421, "beta": 123.25}, "sites": [["As", "4i", 0.1286, 0, 0.4382], ["As", "4i", 0.1812, 0, 0.0598], ["S", "4i", 0.1718, 0, 0.8567], ["S", "4i", 0.2917, 0, 0.643], ["S", "4i", 0.4161, 0, 0.4415], ["S", "4i", 0.4691, 0, 0.0624]], "relaxed_in": "r²SCAN+rVV10", "starting_structure": "a guess, made by putting other elements into another crystal's structure, and relaxing or resizing it with learned potentials"}, "ground_state": {"method": "r²SCAN+rVV10", "program": "dft", "energy_above_hull_meV_per_atom": 59, "magnetic_order": "none"}, "notes_on_the_results": {"notes": ["A vibration at Γ is imaginary, at 120i cm⁻¹, so the crystal would distort. That vibration's kinetic energy is 55% S and 45% As. The model can't be solved with that vibration. ε∞, which doesn't depend on the vibrations, is 12.21.", "The remaining notes are on the crystal's structure and ground state.", "Another structure of this formula, one from OQMD in space group C2, lies 44 meV per atom below the crystal.", "Another structure of this formula, one from the Materials Project in space group P2_1, whose strongest bonds, judged by their lengths, form chains, lies 41 meV per atom below the crystal."]}, "run_times": {"this_property": ["r²SCAN+rVV10 finite-difference Γ-point phonons with their ground state (12 atoms, 108 k-points): 99 s on 16 vCPUs (AMD EPYC).", "r²SCAN DFPT permittivity and Born charges with their ground state (12 atoms, 108 k-points, further k-points of its own for the field's response): 76 s on 16 vCPUs (AMD EPYC).", "r²SCAN+rVV10 single point with band energies, 2 runs (12 atoms, 36 k-points, bands at 197 k-points): 9 to 11 s each on 16 vCPUs (Intel Xeon).", "r²SCAN+rVV10 single point with band energies, 6 runs (12 atoms, 36 k-points): from 5 s (bands at 1 k-point) to 8 s (bands at 10 k-points) on 4 vCPUs (Intel Xeon), summing to 41 s.", "Together these used 55 vCPU-minutes."]}}